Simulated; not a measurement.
{"formula": "TbB2", "space_group": "P6/mmm", "property": "relaxed structure and ground state", "method": {"name": "rev-vdW-DF2", "program": "VASP 6.6.1", "in_general": "The crystal is relaxed with density functional theory in VASP, a plane-wave PAW code, using rev-vdW-DF2, a nonlocal van der Waals functional, with spin. DFT starts from a learned potential's guess (PET-MAD or PET-OMat) where that lies near the starting structure, and from the starting structure too where the guess goes far. A few collinear magnetic orders are tried wherever a moment survives, and the relaxation keeps the starting symmetry unless such an order lowers it. All this is at 0 K, for perfectly ordered crystals, without zero-point energy, spin–orbit coupling or a Hubbard U. VASP gives the energies, forces and stresses, and our own optimiser moves the atoms and the cell, with the stress corrected for the finite cutoff.", "caveats": ["Holding 4f in the core can leave false steps in formation energy against La and Lu, which keep it in the valence. We haven't measured them in rev-vdW-DF2. A frozen 4f shell overstates the lanthanides' contraction. In our r²SCAN tests against measured cells, insulators' volumes were typically 2% too large with Pr or Nd and 1 to 2% too small with Dy to Tm, against 0.5% too large with Y, La or Lu.", "Our PAW files hold the 4f electrons of Tb in the core, as those of a trivalent ion, so its 4f moments and levels are left out unless a method treats that shell by name."]}, "notes": ["Tb is calculated as trivalent, with its 4f electrons held in the core, so their moment and levels are left out.", "Holding 4f in the core can leave false steps in formation energy against La and Lu, which keep it in the valence. We haven't measured them in rev-vdW-DF2. A frozen 4f shell overstates the lanthanides' contraction. In our r²SCAN tests against measured cells, insulators' volumes were typically 2% too large with Pr or Nd and 1 to 2% too small with Dy to Tm, against 0.5% too large with Y, La or Lu."], "structure": {"cell": {"a": 3.29, "c": 3.892}, "sites": [["Tb", "1a", 0, 0, 0], ["B", "2d", "1/3", "2/3", 0.5]], "relaxed_in": "rev-vdW-DF2", "starting_structure": "a measured one from the Crystallography Open Database", "before_relaxation": {"space_group": "P6/mmm", "cell": {"a": 3.296, "c": 3.889}, "sites": [["Tb", "1a", 0, 0, 0], ["B", "2d", "1/3", "2/3", 0.5]]}}, "values": {"volume_Å3_per_atom": 12.16, "density_g_per_cm3": 8.22, "formation_energy_eV_per_atom": -0.593, "band_gap_eV": 0.0, "magnetic_order_without_4f_moments": "none"}, "measured": ["Measured at an unlisted temperature: a = 3.296 Å and c = 3.889 Å (High Temperatures-High Pressures 22, 453, 1990; COD 1510844). The relaxed volume is 0.3% smaller."], "notes_on_the_results": {"notes": ["Relaxed TbB₂: space group P6/mmm, 3 atoms in the primitive cell, 12.16 Å³ per atom, 8.22 g/cm³", "Neighbours: Tb has 12 B at 2.72 Å and 6 Tb at 3.29 Å. B has 3 B at 1.90 Å and 6 Tb at 2.72 Å.", "Formation energy: −0.593 eV per atom, from hcp Tb (space group P6_3/mmc) and α-rhombohedral B (space group R-3m).", "Magnetism: no moments. No lower state came from starting with parallel spins. Tb's 4f moment is left out, since its 4f electrons are held in the core.", "Band gap (rev-vdW-DF2): none, so it is a metal. The density of states at the Fermi level, averaged over about 0.1 eV, is 0.39 per eV per atom."]}, "run_times": {"this_calculation": ["VASP, rev-vdW-DF2 single point, 3 runs (3 atoms, light settings): from 15 s (800 k-points) to 16 s (800 k-points, spin-polarised) on 16 vCPUs (AMD EPYC), summing to 47 s.", "The learned potential PET-OMat, finite-difference Hessian to precondition DFT's relaxation, 2 runs (3 atoms): 10 to 11 s each on 4 vCPUs (AMD EPYC).", "VASP, rev-vdW-DF2 relaxation, 2 runs (3 atoms, 3 steps): 41 s (648 k-points) and 52 s (3,584 k-points) on 16 vCPUs (AMD EPYC).", "VASP, rev-vdW-DF2 single point with band energies (3 atoms, 1,440 k-points, bands at 248 k-points): 22 s on 16 vCPUs (AMD EPYC).", "Together these used 45 vCPU-minutes."]}}